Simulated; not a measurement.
{"formula": "PrRhO3", "space_group": "Pnma", "property": "effective masses", "method": {"name": "r²SCAN without spin–orbit coupling or phonons, as the bare bands' conductivity masses, averaged over each edge's carriers at 300 K", "program": "Our DFT code and BoltzTraP2 26.3.1", "known_error": "We have no test on the edges of a gap that may lie between d levels, whose masses depend strongly on the functional."}, "notes": ["A carrier's mass is the harmonic mean over directions.", "The distance to the next band is the least at one k-point, among the states within 0.1 eV of the edge.", "Real 4f levels, which are left out, can lie within the gap, and then take the place of a band edge.", "The remaining notes are on the crystal's structure and ground state.", "Pr is calculated as trivalent, with its 4f electrons held in the core, so their moment and levels are left out. Its PAW file is pslibrary's, regenerated with an added f projector that was set by agreement with VASP.", "Pr's filled 4f level can really lie above the anions' bands, and narrow the gap greatly."], "caution": "Some of these results are doubtful; see the notes after them.", "values": {"electron_mass_mₑ": 2.2, "electron_masses_by_direction_mₑ": {"along a": 1.5, "along c": 1.5, "along b": 45}, "electron_density_of_states_mass_mₑ": 5.3, "effective_density_of_conduction_states_at_300_K_per_cm3": 3.1e+20, "conduction_bottom_at": "Γ", "distance_to_the_next_conduction_band_eV": 0.0, "hole_mass_mₑ": 2.0, "hole_masses_by_direction_mₑ": {"along b": 1.3, "along a": 2.8, "along c": 2.8}, "hole_density_of_states_mass_mₑ": 2.0, "effective_density_of_valence_states_at_300_K_per_cm3": 6.9e+19, "valence_top_at": "Γ", "distance_to_the_next_valence_band_eV": 0.17}, "structure": {"cell": {"a": 5.819, "b": 7.847, "c": 5.418}, "sites": [["Pr", "4c", 0.072, 0.25, 0.4781], ["Rh", "4a", 0, 0, 0], ["O", "4c", 0.4709, 0.25, 0.6026], ["O", "8d", 0.1984, 0.5506, 0.6895]], "relaxed_in": "r²SCAN", "starting_structure": "a measured one from the Crystallography Open Database"}, "ground_state": {"method": "r²SCAN", "program": "our DFT code", "energy_above_hull_meV_per_atom": 0, "magnetic_order_without_4f_moments": "none"}, "notes_on_the_results": {"notes": ["The gap of these bands, 0.85 eV, is well under HSE06's, 2.20, but HSE06 can overstate the gaps of such compounds, so either may be the nearer.", "The remaining notes are on the crystal's structure and ground state.", "In our tests on compounds of Rh, Ir, Pd, Pt or Au with oxygen or a halogen, so narrow a gap in r²SCAN was typically 45 to 65% narrower than HSE06's, which may itself be too wide."]}, "run_times": {"this_property": ["Our DFT code, r²SCAN single point with band energies, 5 runs (20 atoms, 96 k-points): from 11 s (bands at 50 k-points) to 26 s (bands at 320 k-points) on 16 vCPUs (AMD EPYC), summing to 89 s.", "Our DFT code, r²SCAN single point with band energies, 2 runs (20 atoms, 96 k-points): 18 s (bands at 1 k-point) and 20 s (bands at 19 k-points) on 4 vCPUs (AMD EPYC).", "BoltzTraP2, band interpolation and Boltzmann transport (20 atoms, 8 bands, 567 irreducible k-points): 32 s on 4 vCPUs (Intel Xeon).", "Together these used 28 vCPU-minutes."]}}